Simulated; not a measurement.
{"material": "amorphous SiO₂/largely crystalline HfO₂ with an oxide layer of 75% Sn and 25% Li", "family": "dipole layers between amorphous silica and largely crystalline hafnia", "design": {"dopant": "Sn", "codopant": "Li", "share": 25}, "added_cations_1e14_per_cm2": {"Li": 1.81, "Sn": 5.44}, "method": "Learned potentials made this structure. NEP89 quenched the two films, and PET-MAD relaxed them, and then, with every mass set to 25 u, melted the middle of the stack at 5000 K, held it at 3200 K for 4.5 ps, cooled it to 1400 K in 9 ps and then to 100 K, and relaxed it. r²SCAN at 500 eV (PAW, Γ point, dipole correction) then relaxed it for up to 12 steps, towards 0.12 eV/Å. Atoms tagged 0 stayed where the potentials put them, and those tagged 2 moved as one body. The undoped stacks' and crystalline oxides' values were calculated beforehand in the DFT code, with the same PAW files. A threshold shift is the vacuum step of a blank, which is the same stack with a layer of HfO₂, less this stack's.", "check_against_measurements": "This method missed its check: for six elements, differences between mean shifts were 0.32 V off, where 0.25 was allowed and predicting no change gives 0.44. That supports a large change's direction, and not its size. The other quantities are unchecked. No measured shift was compared for Li. No measured shift was compared for Sn.", "limits": "There is no silicon channel, gate metal or fixed charge, and the layer was put at the interface by hand. The potentials have no explicit long-range electrostatics. PET-MAD's energies favour large dipoles more than r²SCAN's do, so it probably exaggerates differences between layers. The slab's free faces can set its gap. The melt's height is fixed by an assumed volume for each oxide, which the added thickness mostly repeats.", "note": "This is one small glass. Its step scatters from glass to glass by 0.6 to 1.2 V, depending on the layer, so only the mean of many is a prediction. A state's shares are as the DFT code divides it among the atoms, and another division would give other shares.", "zero_of_the_shifts": "The blank only adds HfO₂ to HfO₂, which should shift nothing, yet its vacuum step lies 0.26 ± 0.05 V from that of the stack with no layer, for an unknown cause. So the zero of these shifts is unsure by about that much, and those from the blank were mostly more negative than the measured ones.", "threshold_shift_of_all_cells_V": {"mean": -0.307, "standard_error": 0.076, "cells": 122, "mean_from_the_stack_with_no_layer": -0.059}, "r2SCAN": {"vacuum_step_hafnia_less_silica_eV": -1.606, "slab_gap_eV": 3.116, "highest_filled_state_shares": {"O": 0.95, "Si": 0.0, "Hf": 0.04, "Sn": 0.0, "Li": 0.0}, "lowest_empty_state_shares": {"O": 0.59, "Si": 0.03, "Hf": 0.03, "Sn": 0.34, "Li": 0.01}, "threshold_shift_V": 0.316, "largest_force_left_eV_per_angstrom": 0.062, "dopants": {"Li": {"effective_coordination_number": 3.21, "oxygen_bond_angstrom": 1.983, "share_of_its_oxygens_on_Si": 0.14, "share_of_its_oxygens_on_Hf": 0.71}, "Sn": {"effective_coordination_number": 4.63, "oxygen_bond_angstrom": 2.008, "share_of_its_oxygens_on_Si": 0.52, "share_of_its_oxygens_on_Hf": 0.29}}, "Si_O_Si_bridges": 42, "oxygens_on_one_Si": 12, "O_O_bonds": 0}, "structure_from_the_learned_potentials": {"cell_angstrom": [10.5, 10.5, 29.0], "elements": "O O O Si O Si Si Si Si O O O Si O O Si O O Si O Si O O Si O Si O Si O Si O O O O O Si O O Si O Si O O O O O O Si O O O O O O O Si O Si Si Si Si O Si O O O O O Si O O O O Hf O Hf Hf O O O O O O O O O Hf Hf O O O Hf O Hf O O O O Hf O Hf O O O Hf O Hf Hf O O O O Hf Hf Hf O Hf Hf O Hf O O O Hf Hf Hf O O O Hf O Hf O O O O O O O O Hf O O O O Sn Sn O Sn O Sn O O Li O O Sn Li O Sn O O O O O", "tags": "101001111001011111000011000010001111110101010010000100011110101101010100221221221222211121211122222122112111212212211112111122121221112121111222111111111111111111111", "positions_angstrom": [[2.924, 5.254, 10.241], [8.64, 5.703, 7.747], [1.92, 9.748, 9.335], [5.654, 4.928, 6.937], [6.681, 10.021, 9.046], [5.986, 0.965, 9.353], [8.825, 6.706, 15.963], [0.555, 7.774, 11.798], [1.607, 4.795, 9.433], [6.353, 4.644, 8.383], [8.553, 8.902, 7.628], [9.628, 4.923, 12.61], [1.719, 0.686, 8.728], [2.384, 8.812, 15.368], [5.213, 6.391, 11.038], [9.514, 10.479, 11.577], [4.757, 0.513, 10.336], [0.061, 9.307, 12.143], [2.967, 1.622, 6.159], [2.766, 3.223, 5.848], [8.082, 9.222, 9.126], [2.188, 3.916, 8.216], [7.434, 7.849, 9.863], [0.871, 2.489, 11.076], [8.873, 7.211, 5.6], [7.969, 4.474, 8.594], [9.904, 9.843, 5.588], [2.728, 4.519, 6.801], [8.277, 5.31, 15.388], [0.227, 0.651, 6.129], [0.451, 7.987, 6.969], [4.494, 1.259, 5.665], [7.312, 3.664, 12.374], [9.167, 9.962, 10.056], [8.397, 4.807, 10.127], [2.643, 8.351, 9.57], [1.72, 1.678, 9.987], [3.321, 5.323, 12.76], [8.563, 2.838, 6.206], [1.649, 2.977, 12.405], [8.208, 5.837, 6.176], [6.738, 2.105, 10.262], [2.876, 1.287, 7.753], [4.914, 3.794, 11.222], [8.455, 3.114, 7.82], [5.592, 3.574, 6.072], [9.908, 6.91, 11.053], [9.53, 8.482, 6.415], [0.432, 0.506, 7.744], [6.58, 5.996, 6.129], [1.726, 0.815, 5.466], [1.798, 7.717, 10.786], [4.114, 5.325, 7.063], [0.811, 6.047, 8.755], [7.326, 1.817, 5.79], [6.479, 7.427, 11.148], [3.45, 9.906, 12.405], [4.576, 9.66, 11.24], [4.119, 5.208, 11.354], [1.43, 6.865, 7.503], [6.143, 2.828, 11.632], [1.761, 5.754, 6.352], [8.827, 5.747, 11.4], [0.55, 3.923, 10.312], [8.563, 4.352, 5.52], [1.051, 6.949, 13.151], [5.712, 1.647, 7.904], [4.116, 8.592, 10.112], [5.797, 2.002, 6.333], [5.604, 1.651, 12.642], [2.737, 7.598, 8.134], [9.898, 2.016, 5.825], [8.34, 2.954, 21.72], [9.814, 9.953, 23.105], [4.584, 7.794, 16.637], [9.816, 2.953, 23.105], [1.977, 8.203, 22.002], [6.937, 6.329, 18.155], [0.61, 4.701, 23.472], [3.09, 6.453, 21.717], [6.912, 8.302, 19.924], [5.811, 6.455, 21.523], [8.669, 1.204, 23.533], [3.418, 4.703, 23.531], [8.338, 6.456, 21.721], [9.971, 7.604, 15.26], [5.536, 2.962, 19.344], [3.034, 8.472, 17.872], [0.609, 8.204, 23.475], [1.649, 6.966, 17.424], [5.81, 9.954, 21.524], [5.562, 10.044, 19.437], [9.552, 0.927, 16.236], [0.56, 6.447, 19.27], [0.564, 2.952, 21.517], [5.858, 1.203, 23.48], [3.092, 2.954, 21.716], [8.67, 8.206, 23.534], [4.564, 2.952, 23.107], [4.41, 1.201, 19.846], [7.227, 1.205, 22.009], [3.417, 1.204, 23.53], [7.552, 6.556, 12.047], [1.673, 10.058, 17.934], [7.229, 4.704, 22.007], [7.694, 7.82, 16.302], [5.506, 6.419, 19.513], [0.306, 9.897, 19.404], [0.561, 9.952, 21.518], [4.404, 8.136, 19.357], [0.562, 6.454, 21.518], [8.67, 4.706, 23.532], [8.153, 8.13, 18.372], [7.225, 8.205, 22.01], [1.979, 4.702, 22.002], [1.696, 1.276, 19.906], [0.46, 2.206, 15.983], [3.024, 1.254, 18.334], [7.046, 2.926, 17.939], [4.561, 9.953, 23.108], [1.759, 8.168, 19.774], [4.2, 2.755, 17.851], [1.687, 4.724, 19.737], [8.157, 4.639, 18.26], [1.978, 1.204, 22.001], [9.814, 6.454, 23.104], [9.687, 4.799, 19.549], [5.859, 4.703, 23.477], [9.729, 1.286, 19.456], [4.562, 6.452, 23.107], [5.813, 2.953, 21.523], [8.398, 1.256, 17.958], [7.57, 2.368, 14.871], [9.275, 9.781, 18.048], [3.416, 8.203, 23.529], [6.806, 9.834, 17.773], [0.609, 1.204, 23.472], [6.982, 1.085, 19.749], [1.698, 5.209, 15.143], [9.741, 7.976, 19.632], [0.375, 3.045, 19.36], [3.089, 9.954, 21.717], [8.338, 9.954, 21.721], [5.857, 8.203, 23.482], [1.944, 1.19, 15.079], [8.494, 3.852, 13.971], [1.414, 4.764, 13.23], [9.549, 3.104, 17.632], [5.929, 9.094, 16.071], [5.902, 8.846, 11.822], [6.903, 0.818, 13.837], [4.972, 10.472, 14.882], [7.424, 9.86, 15.008], [9.189, 9.618, 15.634], [4.222, 10.205, 17.764], [10.168, 1.478, 11.483], [3.096, 10.343, 14.288], [3.046, 4.272, 18.249], [1.554, 2.667, 17.69], [1.396, 7.121, 15.302], [10.376, 3.39, 14.527], [6.982, 4.586, 19.929], [9.392, 6.372, 17.513], [8.243, 0.142, 12.51], [4.483, 4.804, 19.337]]}, "structure_after_r2SCAN": {"cell_angstrom": [10.5, 10.5, 29.0], "elements": "O O O Si O Si Si Si Si O O O Si O O Si O O Si O Si O O Si O Si O Si O Si O O O O O Si O O Si O Si O O O O O O Si O O O O O O O Si O Si Si Si Si O Si O O O O O Si O O O O Hf O Hf Hf O O O O O O O O O Hf Hf O O O Hf O Hf O O O O Hf O Hf O O O Hf O Hf Hf O O O O Hf Hf Hf O Hf Hf O Hf O O O Hf Hf Hf O O O Hf O Hf O O O O O O O O Hf O O O O Sn Sn O Sn O Sn O O Li O O Sn Li O Sn O O O O O", "tags": "101001111001011111000011000010001111110101010010000100011110101101010100221221221222211121211122222122112111212212211112111122121221112121111222111111111111111111111", "positions_angstrom": [[2.962, 5.24, 10.229], [8.64, 5.703, 7.747], [1.953, 9.761, 9.351], [5.654, 4.928, 6.937], [6.681, 10.021, 9.046], [5.997, 0.969, 9.346], [9.078, 6.529, 15.842], [0.606, 7.734, 11.768], [1.628, 4.803, 9.433], [6.353, 4.644, 8.383], [8.553, 8.902, 7.628], [9.681, 4.871, 12.578], [1.719, 0.686, 8.728], [2.634, 8.659, 15.268], [5.261, 6.357, 11.031], [9.571, 10.439, 11.527], [4.769, 0.506, 10.321], [0.1, 9.263, 12.119], [2.967, 1.622, 6.159], [2.766, 3.223, 5.848], [8.082, 9.222, 9.126], [2.188, 3.916, 8.216], [7.459, 7.84, 9.852], [0.913, 2.47, 11.063], [8.873, 7.211, 5.6], [7.969, 4.474, 8.594], [9.904, 9.843, 5.588], [2.728, 4.519, 6.801], [8.526, 5.098, 15.358], [0.227, 0.651, 6.129], [0.451, 7.987, 6.969], [4.494, 1.259, 5.665], [7.346, 3.631, 12.383], [9.221, 9.942, 10.007], [8.412, 4.787, 10.124], [2.676, 8.36, 9.552], [1.741, 1.689, 9.958], [3.367, 5.281, 12.744], [8.563, 2.838, 6.206], [1.775, 2.914, 12.345], [8.208, 5.837, 6.176], [6.764, 2.087, 10.263], [2.876, 1.287, 7.753], [4.955, 3.758, 11.228], [8.455, 3.114, 7.82], [5.592, 3.574, 6.072], [9.95, 6.872, 11.04], [9.53, 8.482, 6.415], [0.432, 0.506, 7.744], [6.58, 5.996, 6.129], [1.726, 0.815, 5.466], [1.846, 7.704, 10.757], [4.114, 5.325, 7.063], [0.811, 6.047, 8.755], [7.326, 1.817, 5.79], [6.523, 7.395, 11.133], [3.489, 9.831, 12.325], [4.631, 9.622, 11.178], [4.164, 5.175, 11.34], [1.43, 6.865, 7.503], [6.176, 2.787, 11.646], [1.761, 5.754, 6.352], [8.865, 5.717, 11.393], [0.587, 3.931, 10.342], [8.563, 4.352, 5.52], [1.15, 6.87, 13.074], [5.712, 1.647, 7.904], [4.173, 8.566, 10.042], [5.797, 2.002, 6.333], [5.664, 1.602, 12.655], [2.737, 7.598, 8.134], [9.898, 2.016, 5.825], [8.688, 2.74, 21.546], [10.162, 9.739, 22.931], [4.86, 7.569, 16.468], [10.163, 2.739, 22.931], [2.324, 7.989, 21.828], [7.262, 6.124, 17.996], [0.957, 4.487, 23.298], [3.437, 6.239, 21.543], [7.248, 8.092, 19.762], [6.158, 6.241, 21.349], [9.016, 0.99, 23.359], [3.765, 4.489, 23.357], [8.686, 6.242, 21.547], [10.2, 7.469, 15.158], [5.872, 2.752, 19.165], [3.344, 8.266, 17.73], [0.957, 7.99, 23.302], [1.95, 6.783, 17.277], [6.157, 9.739, 21.35], [5.88, 9.834, 19.279], [9.858, 0.738, 16.057], [0.882, 6.247, 19.12], [0.911, 2.738, 21.343], [6.206, 0.988, 23.306], [3.44, 2.739, 21.543], [9.017, 7.991, 23.36], [4.911, 2.738, 22.933], [4.734, 0.993, 19.658], [7.575, 0.99, 21.835], [3.764, 0.99, 23.356], [7.6, 6.541, 12.042], [2.0, 9.854, 17.785], [7.576, 4.49, 21.833], [7.939, 7.628, 16.16], [5.839, 6.201, 19.347], [0.634, 9.707, 19.239], [0.908, 9.738, 21.344], [4.747, 7.928, 19.187], [0.909, 6.24, 21.344], [9.018, 4.492, 23.358], [8.483, 7.946, 18.22], [7.573, 7.99, 21.836], [2.326, 4.487, 21.828], [2.04, 1.079, 19.73], [0.691, 2.097, 15.852], [3.352, 1.06, 18.136], [7.38, 2.722, 17.773], [4.908, 9.738, 22.934], [2.104, 7.959, 19.614], [4.552, 2.543, 17.659], [2.029, 4.524, 19.572], [8.481, 4.445, 18.073], [2.325, 0.989, 21.827], [10.162, 6.24, 22.931], [10.02, 4.601, 19.359], [6.206, 4.488, 23.303], [10.067, 1.098, 19.278], [4.909, 6.238, 22.933], [6.161, 2.738, 21.349], [8.721, 1.053, 17.794], [7.73, 2.19, 14.818], [9.599, 9.594, 17.898], [3.764, 7.989, 23.355], [7.116, 9.626, 17.626], [0.957, 0.99, 23.299], [7.318, 0.87, 19.58], [1.748, 5.057, 15.058], [10.077, 7.784, 19.474], [0.72, 2.853, 19.198], [3.436, 9.739, 21.544], [8.685, 9.74, 21.547], [6.205, 7.989, 23.308], [2.245, 1.104, 15.044], [8.622, 3.674, 13.902], [1.46, 4.687, 13.142], [9.878, 2.911, 17.456], [6.188, 8.897, 15.957], [5.941, 8.815, 11.795], [6.973, 0.684, 13.79], [5.186, 10.283, 14.761], [7.631, 9.706, 14.88], [9.43, 9.452, 15.414], [4.549, 9.99, 17.575], [10.225, 1.446, 11.485], [3.296, 10.222, 14.218], [3.395, 4.063, 18.03], [1.883, 2.49, 17.534], [1.624, 6.988, 15.199], [10.515, 3.202, 14.361], [7.318, 4.377, 19.754], [9.7, 6.21, 17.368], [8.26, 0.096, 12.396], [4.818, 4.589, 19.158]]}, "run_times": ["melt and quench of 2 cells with the learned potential PET-MAD, 64 runs (165 atoms): 2,043 to 7,352 s each on 4 vCPUs (AMD EPYC, Intel Xeon).", "r²SCAN relaxation, 126 runs (165 atoms): 115 to 735 s each on 16 vCPUs (AMD EPYC, Intel Xeon).", "HSE06 single point, 3 runs (165 atoms): 440 to 572 s each on 16 vCPUs (AMD EPYC)."]}